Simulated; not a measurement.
{"formula": "TlMnCrO6", "space_group": "C2", "property": "effective masses", "method": {"name": "r²SCAN+U without spin–orbit coupling or phonons, as the bare bands' conductivity masses, averaged over each edge's carriers at 300 K", "program": "The DFT code and BoltzTraP2 26.3.1", "known_error": "Our tests don't cover masses that fail their checks, or that are from a gap under 0.1 eV."}, "notes": ["Carrier masses, by BoltzTraP2 on the DFT code's bands in r²SCAN+U without spin–orbit coupling, whose gap is 0.09 eV. They are averaged over the carriers in all of a band edge's valleys at 300 K, with one relaxation time. Below, k is in the reciprocal axes of the conventional cell. The figures in these notes are only a guide, and aren't given as values.", "These masses can depend strongly on the U, and with the same U two codes differed by a quarter in one of our tests. Real carriers in such a crystal may hop as small polarons, which are left out.", "The remaining notes are on the crystal's structure and ground state.", "In our tests on oxides, the gap in r²SCAN with a U missed measured ones by 0.5 eV on average, and was about as often too wide as too narrow.", "r²SCAN+U can choose the wrong magnetic order, or give one to a crystal that really has none."], "caution": "Some of these results are doubtful; see the notes after them.", "structure": {"cell": {"a": 4.923, "b": 8.605, "c": 4.692, "beta": 91.11}, "sites": [["Tl", "2a", 0, 0, 0], ["Mn", "2b", 0, 0.6631, 0.5], ["Cr", "2b", 0, 0.3354, 0.5], ["O", "4c", 0.1257, 0.4951, 0.2817], ["O", "4c", 0.1831, 0.1827, 0.2776], ["O", "4c", 0.1903, 0.8114, 0.2836]], "relaxed_in": "r²SCAN+U (U = 1.7 eV on Mn and 1 eV on Cr)", "starting_structure": "a calculated one from the Alexandria database"}, "values": {"electron_mass_mₑ": null, "hole_mass_mₑ": null}, "ground_state": {"method": "r²SCAN+U", "program": "dft", "energy_above_hull_meV_per_atom": 75, "magnetic_order": "ferromagnetic"}, "notes_on_the_results": {"notes": ["Electrons, whose edge lies at a point near k = (0.43, 0, 0.04): 1.24 mₑ at 17° from c, 1.80 at 17° from the normal to the bc plane and 14.8 along b, with a harmonic mean of 2.10. Their density-of-states mass, that of one band with both spins which would hold as many carriers as all their valleys do, is 3.07 mₑ. At the edge's own wavevector, the next band of its spin lies 0.53 eV higher. Among the states within 0.1 eV of the edge, that vertical distance falls to about 0.37 eV. The other spin's edge lies about 1.09 eV higher.", "Holes, whose edge lies at a point near k = (0.42, 0, 0.3): 1.23 mₑ at 2° from [10−1], 1.29 along b and 4.05 along [101], with a harmonic mean of 1.64. Their density-of-states mass, that of one band with both spins which would hold as many carriers as all their valleys do, is 1.81 mₑ. At the edge's own wavevector, the next band of its spin lies 0.73 eV lower. Among the states within 0.1 eV of the edge, that vertical distance falls to about 0.46 eV. The other spin's edge lies about 0.73 eV lower.", "With a gap under 0.1 eV the masses are unsure, since a slight error in the levels could close it, or change a light mass greatly."]}, "run_times": {"this_property": ["r²SCAN+U single point with band energies, 6 runs (9 atoms, 8×8×8 k-mesh, spin-polarised): from 16 s (bands at 2 k-points) to 41 s (bands at 320 k-points) on 16 vCPUs (Intel Xeon), summing to 3.2 min.", "BoltzTraP2, band interpolation and Boltzmann transport (9 atoms, 4 bands, 682 irreducible k-points): 11 s on 4 vCPUs (Intel Xeon).", "Together these used 52 vCPU-minutes."]}}